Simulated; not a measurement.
{"material": "Mo₀.₅W₀.₅Te₂ on MoTe₂", "family": "stacked monolayers of transition-metal dichalcogenides", "design": {"first": "MoTe2", "second": "Mo0.5W0.5Te2"}, "what": "The band offsets of one monolayer on another. The barrier for an electron is the second sheet's conduction edge less the first's, and for a hole the first's valence edge less the second's. Where a sheet's two faces are of different elements, the one named last faces the other sheet. A polar sheet's free structure may be given either way up. No sheet's stability was tested. Structures are Cartesian, in Å.", "method": "Each free sheet is relaxed in r²SCAN+rVV10 within its structure type, after a rough relaxation in PBEsol. Its band edges against the vacuum are HSE06's, with r²SCAN's shift by spin–orbit coupling. A slightly strained common cell, relaxed in r²SCAN+rVV10, adds the dipole that joining makes. It stands for a twisted or incommensurate stack, on which the spacing and binding depend. The sheets' mixing of states and screening of each other are left out, as are excitons, and an alloy is one ordered cell. All is in VASP, without spin polarisation.", "check_against_measurements": {"summary": "Five measured barriers for electrons, all between dichalcogenides of Mo, W or Pt, were missed by 0.07 eV on average, and the difference between two that share a sheet by 0.13 eV, against 0.29 for predicting no change. Three are differences of excitons' energies that neglect their binding, so are probably too small (Baranowski 2017, Catanzaro 2023, Zhao 2024), one is converted from a valence offset (Li 2021, with Goryca 2019's gaps), and the only one from tunnelling spectra was missed by 0.26 eV (Zhang 2025). No polar sheet, no sheet of Zr, Hf or Pd, and no gap or binding energy was checked.", "properties": {"barrier for electrons": {"bar": "missed, with only five measured junctions and four independent changes, where it asks for six of each (their error in a change was 0.13 eV, against 0.29 for predicting none)", "least_change_taken_as_resolved": "0.3 eV"}}, "failed": {"barrier for holes": "an error in a change of 1.12 eV, against a bar of 0.35 and 1.07 for predicting no change, mostly through three doubtful measurements among nine"}}, "caution": "Some of these results are doubtful; see the notes after them.", "first": {"name": "MoTe2", "formula": "MoTe2", "structure_type": "trigonal prisms, like MoS₂", "edges_against_the_facing_vacuum_eV": {"r2SCAN": {"valence": -5.036, "conduction": -3.867}, "HSE06": {"valence": -5.216, "conduction": -3.713}, "HSE06_with_spin_orbit_shift": {"valence": -5.084, "conduction": -3.716}}, "edges_in_this_cell's_zone": ["K", "K"], "gap_eV": 1.367, "least_direct_gap_eV": 1.367, "vacuum_rise_from_far_to_facing_side_eV": 0.0, "before_relaxing": {"symbols": ["Te", "Mo", "Te"], "cell": [[3.5894, 0.0, 0.0], [-1.7947, 3.108512, 0.0], [0.0, 0.0, 17.58497]], "positions": [[0.0, 2.072341, 7.0], [0.0, 0.0, 8.792485], [0.0, 2.072341, 10.58497]]}, "relaxed": {"symbols": ["Te", "Mo", "Te"], "cell": [[3.542262, 0.0, 0.0], [-1.771131, 3.067689, 0.0], [0.0, 0.0, 17.591053]], "positions": [[-0.0, 2.045126, 7.0], [-0.0, 0.0, 8.795526], [-0.0, 2.045126, 10.591053]]}}, "second": {"name": "Mo0.5W0.5Te2", "formula": "MoWTe4", "structure_type": "trigonal prisms, with the metals ordered in a 2×2 cell", "edges_against_the_facing_vacuum_eV": {"r2SCAN": {"valence": -4.936, "conduction": -3.776}, "HSE06": {"valence": -5.115, "conduction": -3.632}, "HSE06_with_spin_orbit_shift": {"valence": -4.917, "conduction": -3.631}}, "edges_in_this_cell's_zone": ["K", "K"], "gap_eV": 1.286, "least_direct_gap_eV": 1.286, "vacuum_rise_from_far_to_facing_side_eV": 0.0, "before_relaxing": {"symbols": ["Te", "Mo", "Te", "Te", "Mo", "Te", "Te", "W", "Te", "Te", "W", "Te"], "cell": [[7.1788, 0.0, 0.0], [-3.5894, 6.217023, 0.0], [0.0, 0.0, 17.58497]], "positions": [[0.0, 2.072341, 7.0], [0.0, 0.0, 8.792485], [0.0, 2.072341, 10.58497], [-1.7947, 5.180853, 7.0], [-1.7947, 3.108512, 8.792485], [-1.7947, 5.180853, 10.58497], [3.5894, 2.072341, 7.0], [3.5894, 0.0, 8.792485], [3.5894, 2.072341, 10.58497], [1.7947, 5.180853, 7.0], [1.7947, 3.108512, 8.792485], [1.7947, 5.180853, 10.58497]]}, "relaxed": {"symbols": ["Te", "Mo", "Te", "Te", "Mo", "Te", "Te", "W", "Te", "Te", "W", "Te"], "cell": [[7.086138, -5.8e-05, 0.0], [-3.543119, 6.136863, 0.0], [0.0, 0.0, 17.595592]], "positions": [[-0.000896, 2.045103, 7.0], [0.002971, 0.001715, 8.797796], [-0.000896, 2.045103, 10.595592], [-1.772456, 5.113535, 7.0], [-1.768588, 3.070147, 8.797796], [-1.772456, 5.113535, 10.595592], [3.544124, 2.046201, 7.002349], [-0.003405, 6.134897, 8.797796], [3.544124, 2.046201, 10.593243], [1.772564, 5.114632, 7.002349], [1.768154, 3.066465, 8.797796], [1.772564, 5.114632, 10.593243]]}}, "alignment": "type II, with electrons in MoTe₂ and holes in Mo₀.₅W₀.₅Te₂, 1.18 eV apart", "barriers_from_first_into_second_eV": {"electron": 0.104, "hole": -0.186}, "stack": {"principal_strains": [[-0.0193, -0.0193], [0.0205, 0.0205]], "spacing_A": 3.897, "rigid_binding_meV_per_A2": 17.06, "rise_of_second_sheet_by_the_dipole_eV": 0.019, "before_relaxing": {"symbols": ["Te", "Mo", "Te", "Te", "Mo", "Te", "Te", "Mo", "Te", "Te", "Mo", "Te", "Te", "Mo", "Te", "Te", "Mo", "Te", "Te", "Mo", "Te", "Te", "Mo", "Te", "Te", "Mo", "Te", "Te", "Mo", "Te", "Te", "Mo", "Te", "Te", "Mo", "Te", "Te", "Mo", "Te", "Te", "Mo", "Te", "Te", "Mo", "Te", "Te", "W", "Te", "Te", "W", "Te", "Te", "Mo", "Te", "Te", "Mo", "Te", "Te", "W", "Te", "Te", "W", "Te", "Te", "Mo", "Te", "Te", "Mo", "Te", "Te", "W", "Te", "Te", "W", "Te"], "cell": [[12.525129, 0.0, 0.0], [-6.262564, 10.847178, 0.0], [0.0, 0.0, 24.768645]], "positions": [[-1.445207, 8.622116, 7.0], [-2.890414, 10.01278, 8.795526], [-1.445207, 8.622116, 10.591053], [1.926943, 7.787718, 7.0], [0.481736, 9.178382, 8.795526], [1.926943, 7.787718, 10.591053], [5.299093, 6.953319, 7.0], [3.853886, 8.343983, 8.795526], [5.299093, 6.953319, 10.591053], [8.671243, 6.118921, 7.0], [7.226036, 7.509585, 8.795526], [8.671243, 6.118921, 10.591053], [-0.481736, 5.284523, 7.0], [-1.926943, 6.675187, 8.795526], [-0.481736, 5.284523, 10.591053], [2.890414, 4.450124, 7.0], [1.445207, 5.840788, 8.795526], [2.890414, 4.450124, 10.591053], [6.262565, 3.615726, 7.0], [4.817357, 5.00639, 8.795526], [6.262565, 3.615726, 10.591053], [9.634715, 2.781328, 7.0], [8.189507, 4.171992, 8.795526], [9.634715, 2.781328, 10.591053], [0.481736, 1.946929, 7.0], [-0.963471, 3.337593, 8.795526], [0.481736, 1.946929, 10.591053], [3.853886, 1.112531, 7.0], [2.408679, 2.503195, 8.795526], [3.853886, 1.112531, 10.591053], [7.226036, 0.278133, 7.0], [5.780829, 1.668797, 8.795526], [7.226036, 0.278133, 10.591053], [4.335622, 10.290913, 7.0], [9.152979, 0.834398, 8.795526], [4.335622, 10.290913, 10.591053], [-4.817357, 9.456514, 7.0], [0.0, 0.0, 8.795526], [-4.817357, 9.456514, 10.591053], [5.52984, 1.977864, 17.768645], [6.569064, 3.785726, 15.970849], [5.52984, 1.977864, 14.173053], [-0.732724, 9.209315, 17.768645], [6.569063, 0.17, 15.970849], [-0.732724, 9.209315, 14.173053], [2.396259, 3.785726, 17.766296], [-2.817329, 9.209315, 15.970849], [2.396259, 3.785726, 14.175402], [2.396259, 0.17, 17.766296], [3.445236, 1.977863, 15.970849], [2.396259, 0.17, 14.175402], [-0.732724, 5.59359, 17.768645], [0.306499, 7.401452, 15.970849], [-0.732724, 5.59359, 14.173053], [-0.732724, 1.977863, 17.768645], [0.306499, 3.785726, 15.970849], [-0.732724, 1.977863, 14.173053], [8.658823, 7.401452, 17.766296], [9.7078, 1.977863, 15.970849], [8.658823, 7.401452, 14.175402], [8.658824, 3.785726, 17.766296], [-2.817328, 5.593589, 15.970849], [8.658824, 3.785726, 14.175402], [5.52984, 9.209316, 17.768645], [12.831628, 0.17, 15.970849], [5.52984, 9.209316, 14.173053], [5.529841, 5.593589, 17.768645], [6.569063, 7.401452, 15.970849], [5.529841, 5.593589, 14.173053], [8.658823, 0.17, 17.766296], [3.445236, 5.593589, 15.970849], [8.658823, 0.17, 14.175402], [2.39626, 7.401452, 17.766296], [3.445237, 9.209315, 15.970849], [2.39626, 7.401452, 14.175402]]}, "relaxed": {"symbols": ["Te", "Mo", "Te", "Te", "Mo", "Te", "Te", "Mo", "Te", "Te", "Mo", "Te", "Te", "Mo", "Te", "Te", "Mo", "Te", "Te", "Mo", "Te", "Te", "Mo", "Te", "Te", "Mo", "Te", "Te", "Mo", "Te", "Te", "Mo", "Te", "Te", "Mo", "Te", "Te", "Mo", "Te", "Te", "Mo", "Te", "Te", "Mo", "Te", "Te", "W", "Te", "Te", "W", "Te", "Te", "Mo", "Te", "Te", "Mo", "Te", "Te", "W", "Te", "Te", "W", "Te", "Te", "Mo", "Te", "Te", "Mo", "Te", "Te", "W", "Te", "Te", "W", "Te"], "cell": [[12.525129, 0.0, 0.0], [-6.262564, 10.847178, 0.0], [0.0, 0.0, 25.085824]], "positions": [[-1.445478, 8.622044, 7.000322], [-2.891398, 10.013271, 8.822112], [-1.448303, 8.61923, 10.640979], [1.926982, 7.788001, 7.000127], [0.479682, 9.179036, 8.820141], [1.923128, 7.790391, 10.637618], [5.299565, 6.953097, 7.000605], [3.853922, 8.344856, 8.82129], [5.29892, 6.955217, 10.645199], [8.671236, 6.1189, 7.000642], [7.226675, 7.509408, 8.822592], [8.672013, 6.114312, 10.644598], [-0.481514, 5.284294, 7.0], [-1.927349, 6.673941, 8.819768], [-0.479489, 5.281937, 10.635846], [2.890645, 4.450056, 7.000379], [1.445872, 5.841328, 8.81847], [2.893803, 4.454099, 10.64042], [6.262745, 3.615704, 7.000532], [4.819173, 5.007645, 8.821317], [6.264009, 3.61627, 10.649221], [9.634389, 2.781033, 7.000633], [8.190205, 4.170631, 8.821923], [9.635761, 2.778449, 10.646489], [0.482003, 1.946679, 7.000413], [-0.962792, 3.335687, 8.820357], [0.485572, 1.947343, 10.643184], [3.854079, 1.112901, 7.000716], [2.409771, 2.503994, 8.82133], [3.85506, 1.114309, 10.647404], [7.226053, 0.278175, 7.000745], [5.780386, 1.669585, 8.822313], [7.222417, 0.278766, 10.646867], [4.33568, 10.290985, 7.000604], [9.152112, 0.833589, 8.82224], [4.333577, 10.292339, 10.646114], [-4.817443, 9.456387, 7.000619], [0.000148, -0.000388, 8.82276], [-4.817513, 9.455625, 10.646395], [5.528283, 1.977774, 18.085494], [6.567328, 3.785147, 16.313779], [5.52961, 1.977033, 14.534675], [-0.734325, 9.209232, 18.085623], [6.569303, 0.170738, 16.313816], [-0.729878, 9.212967, 14.541539], [2.397638, 3.785637, 18.082398], [-2.816333, 9.210548, 16.312761], [2.395818, 3.781644, 14.545574], [2.397386, 0.170217, 18.0822], [3.446791, 1.97667, 16.312936], [2.398162, 0.170739, 14.539982], [-0.734529, 5.593911, 18.085824], [0.305931, 7.402143, 16.314846], [-0.736759, 5.596174, 14.546192], [-0.734155, 1.977785, 18.085534], [0.304323, 3.78518, 16.314377], [-0.738831, 1.978544, 14.538907], [-3.864808, 7.401508, 18.082215], [9.708268, 1.978701, 16.313076], [-3.864472, 7.403982, 14.541985], [8.660303, 3.785789, 18.082143], [-2.81773, 5.594304, 16.313171], [8.657155, 3.787501, 14.539743], [5.528273, 9.209354, 18.085325], [0.305262, 0.169873, 16.311876], [5.528857, 9.207705, 14.537145], [5.52796, 5.593976, 18.085395], [6.56746, 7.401206, 16.312327], [5.528264, 5.589193, 14.537039], [8.660138, 0.170315, 18.08233], [3.446702, 5.591989, 16.313381], [8.662099, 0.171322, 14.539847], [2.397864, 7.401446, 18.082626], [3.447, 9.210392, 16.313197], [2.40111, 7.39857, 14.54793]]}}, "notes_on_the_results": {"known_limit": "The telluride alloy of Mo and W is in its prismatic form. Grown crystals with over about 8% of W are distorted semimetals instead (Rhodes et al., arXiv:1610.02480).", "warnings": ["One barrier is too near zero for this method to settle the type of alignment."]}, "run_times": ["r²SCAN+rVV10 relaxation of a free sheet in VASP, on 9×9 k-points (3 atoms): 271 s on 16 vCPUs (Intel Xeon).", "r²SCAN and HSE06 bands of a free sheet in VASP, on 18×18 k-points (3 atoms): 262 s on 16 vCPUs (Intel Xeon).", "r²SCAN bands of a free sheet with spin–orbit coupling in VASP, on 36×36 k-points (3 atoms): 440 s on 16 vCPUs (Intel Xeon).", "r²SCAN+rVV10 relaxation of a free sheet in VASP, on 5×5 k-points (12 atoms): 1,898 s on 16 vCPUs (Intel Xeon).", "r²SCAN and HSE06 bands of a free sheet in VASP, on 6×6 k-points (12 atoms): 557 s on 60 vCPUs (Intel Xeon).", "r²SCAN bands of a free sheet with spin–orbit coupling in VASP, on 6×6 k-points (12 atoms): 683 s on 60 vCPUs (Intel Xeon).", "r²SCAN+rVV10 search for the stack's spacing in VASP, on 2×2 k-points (75 atoms): 6,273 s on 60 vCPUs (Intel Xeon).", "r²SCAN+rVV10 relaxation of the stack in VASP, on 2×2 k-points (75 atoms): 1,798 s on 60 vCPUs (AMD EPYC).", "r²SCAN+rVV10 energy and dipole of the stack in VASP, on 2×2 k-points (75 atoms): 807 s on 60 vCPUs (Intel Xeon).", "r²SCAN+rVV10 energy and dipole of the stack's lower sheet in VASP, on 2×2 k-points (39 atoms): 701 s on 60 vCPUs (AMD EPYC).", "r²SCAN+rVV10 energy and dipole of the stack's upper sheet in VASP, on 2×2 k-points (36 atoms): 735 s on 60 vCPUs (AMD EPYC)."]}